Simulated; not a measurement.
{"formula": "K3GdSi2O7", "space_group": "P6_3/mcm", "property": "effective masses", "method": {"name": "r²SCAN without spin–orbit coupling or phonons, as the bare bands' conductivity masses, averaged over each edge's carriers at 300 K", "program": "The DFT code and BoltzTraP2 26.3.1", "known_error": "We have no test on magnets, whose masses depend strongly on the functional."}, "notes": ["A carrier's mass is the harmonic mean over directions.", "The distance to the next band is the least at one k-point, among the states within 0.1 eV of the edge.", "A density-of-states mass is that of one band with both spins which would hold as many carriers.", "Spin–orbit coupling on its heavy atoms can change the masses markedly.", "The moments are held in their order, which a real crystal may have lost at 300 K. Another order, even of nearly the same energy, can halve or double a heavy mass.", "The remaining notes are on the crystal's structure and ground state.", "The gap in r²SCAN is typically 20 to 30% too narrow, by our tests.", "r²SCAN can choose the wrong magnetic order, or give one to a crystal that really has none."], "caution": "The crystal's structure or ground state is in some doubt; see the notes after the results.", "values": {"electron_mass_mₑ": 0.64, "electron_masses_by_direction_mₑ": {"in the ab plane": 0.67, "along c": 0.59}, "electron_density_of_states_mass_mₑ": 0.55, "effective_density_of_conduction_states_at_300_K_per_cm3": 1e+19, "conduction_bottom_at": "Γ", "distance_to_the_next_conduction_band_of_its_spin_eV": 0.29, "distance_to_the_conduction_bottom_of_the_other_spin_eV": 0.01, "hole_mass_mₑ": 2.7, "hole_masses_by_direction_mₑ": {"in the ab plane": 1.9, "along c": 16}, "hole_density_of_states_mass_mₑ": 2.3, "effective_density_of_valence_states_at_300_K_per_cm3": 8.9e+19, "valence_top_at": "Γ", "distance_to_the_next_valence_band_of_its_spin_eV": 0.0, "distance_to_the_valence_top_of_the_other_spin_eV": 0.03}, "structure": {"cell": {"a": 9.94, "c": 14.452}, "sites": [["K", "2b", 0, 0, 0], ["K", "4c", "1/3", "2/3", 0.25], ["K", "12k", 0.3314, 0, 0.0896], ["Gd", "2a", 0, 0, 0.25], ["Gd", "4d", "1/3", "2/3", 0], ["Si", "12k", 0.3411, 0, 0.6433], ["O", "6g", 0.595, 0, 0.25], ["O", "12k", 0.178, 0, 0.6463], ["O", "24l", 0.1543, 0.4761, 0.593]], "relaxed_in": "r²SCAN", "starting_structure": "a measured one from the Crystallography Open Database"}, "ground_state": {"method": "r²SCAN", "program": "dft", "energy_above_hull_meV_per_atom": 0, "magnetic_order": "ferromagnetic", "kind_of_order_is_decided_in_this_method": false}, "notes_on_the_results": {"notes": ["The remaining notes are on the crystal's structure and ground state.", "The magnetic order is undecided, since the lowest states are too close to rank with confidence."]}, "run_times": {"this_property": ["r²SCAN single point with band energies, 10 runs (78 atoms, 48 k-points, spin-polarised): from 67 s (bands at 10 k-points) to 5.9 min (bands at 108 k-points) on 16 vCPUs (AMD EPYC), summing to 40 min.", "BoltzTraP2, band interpolation and Boltzmann transport (78 atoms, 32 bands, 161 irreducible k-points): 8 s on 4 vCPUs (AMD EPYC).", "Together these used 11 vCPU-hours."]}}